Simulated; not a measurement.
{"formula": "Bi2Te3", "space_group": "R-3m", "property": "barrier to an ion's migration", "of": {"ion": "Bi", "charge": 3, "mechanism": "vacancy", "path": "the easiest"}, "method": {"name": "r²SCAN+rVV10 in a supercell, on paths from nudged elastic bands in the learned potential PET-MAD", "program": "The DFT code, with UPET 0.3.1 and ASE 3.30 for the paths"}, "notes": ["The barrier is the least energy, above the lowest form of one isolated vacancy, at which the hops that were found join into an endless path. The energy to make the vacancy, its binding to other defects, and zero-point motion are left out.", "The supercell has 80 atoms and repeats every 14.6 Å, with the crystal's lattice held. The vacancy is made by removing Bi³⁺, against a uniform background charge, so no polaron goes with it. A real vacancy may take a lower charge than that.", "The potential's own values and the size corrections come from structures that the learned potential PET-MAD relaxed and DFT didn't. The potential was trained on r²SCAN, and has no notion of charge.", "Each energy has its own size correction, for the strain between the defect and its periodic copies, which the potential finds in a cell of 320 atoms. By a sum over point charges, the charge's interaction with its copies makes the barrier too high by about 0.7 eV divided by the static permittivity, which wasn't calculated.", "Fixed settings of the search for hops, unless a run says otherwise: BFGS relaxes the defect's forms to 0.015 eV/Å or for 150 steps, whichever comes first. A band starts with 5 to 9 images between its ends, and has springs of 1 eV/Å² and the improved tangent. FIRE moves it to 0.3 eV/Å or for 25 steps, and then, with its top image climbing and looser limits for the others, to 0.04 eV/Å or for 80 steps. A band that passes a resting place is split there. A top image that hasn't settled is then moved on its own, by BFGS. A hop is given up if its ends relax to other places, if over 0.12 eV/Å is left on its top image, or if an atom jumps over 2.2 Å between images. In a larger cell BFGS relaxes each form and saddle to 0.01 eV/Å or for 110 steps, with a saddle kept from moving along its band. Any band still running 120 minutes into the search is stopped, and so is any relaxation at 180 minutes.", "Fixed settings of DFT's correction of a hop: it takes up to 10 quasi-Newton steps, which start from the potential's force constants and move no atom over 0.2 Å. They end once the next is predicted to change the energy by under 0.02 eV, or 0.06 after the last that is allowed, and that change is added. A saddle whose first forces reach 0.15 eV/Å (rms) is also tested by a step off it, if any step is left.", "The values leave out spin–orbit coupling.", "The remaining notes are on the crystal's structure and ground state.", "The ground state's two gaps alone don't show whether spin–orbit coupling has inverted the bands.", "Without spin–orbit coupling, the gap in r²SCAN+rVV10 of a compound of Pb, Bi or Po can be far wider than the real one, as it is in PbTe and Bi₂Te₃.", "With spin–orbit coupling a gap in r²SCAN+rVV10 is usually too narrow, unless the bands are inverted, so it needn't be nearer the real one than the gap without."], "caution": "Some of these results are doubtful; see the notes after them.", "values": {"barrier_eV": 1.3, "path_crosses_the_crystal": "in the ab plane", "hops_calculated_in_DFT": [{"between": "two Bi sites", "length_Å": 4.39, "direction": "along a", "saddle_above_the_lowest_form_eV": 1.3}], "neighbours_of_the_moving_ion": {"at_the_limiting_saddle": "4 Te at 2.86 to 3.07 Å and 1 Bi at 3.57 Å", "nearest_other_atom_there": "Te at 4.17 Å", "nearest_Te_there_had_they_not_moved": "2.16 to 3.13 Å", "nearest_Te_when_it_is_on_its_lattice_site": "6 at 3.06 to 3.26 Å"}, "size_correction_in_the_barrier_eV": 0.02, "by_the_learned_potential_alone": {"barrier_eV": 1.33, "energies_along_the_limiting_hop_without_size_correction_eV": [0.0, 0.15, 0.6, 1.27, 1.3, 1.3, 1.3, 1.26, 0.59, 0.16, 0.0], "limiting_hop_bows_by_Å": 0.8}}, "structure": {"cell": {"a": 4.393, "c": 31.47}, "sites": [["Bi", "6c", 0, 0, 0.3982], ["Te", "3a", 0, 0, 0], ["Te", "6c", 0, 0, 0.2141]], "relaxed_in": "r²SCAN+rVV10", "starting_structure": "a measured one from the Crystallography Open Database"}, "ground_state": {"method": "r²SCAN+rVV10", "program": "dft", "energy_above_hull_meV_per_atom": 0, "magnetic_order": "none"}, "notes_on_the_results": {"notes": ["On the potential's vacancy and saddle, r²SCAN+rVV10 found forces of 0.11 eV/Å (rms). Relaxing them in r²SCAN+rVV10 moved atoms by up to 0.12 Å. That took 1 step for the vacancy and 1 step for the saddle.", "Joining hops into one network in all three directions takes 1.80 eV, by a calculation that rests partly on structures which only the potential relaxed.", "To the potential this lattice is squeezed, with a mean pressure of 0.8 GPa, which can shift its own values.", "In the supercell the potential has 1.30 eV for the saddle that limits its own easiest path, and on the same structures, with no atom moved, a second potential, PET-OMat, has 1.21 eV.", "The search follows a limited number of forms and hops, and can miss a lower path. Of 5 candidate hops, 3 were followed to a saddle.", "The remaining notes are on the crystal's structure and ground state.", "Learned potentials relaxed some other structures of this formula and put them higher, and DFT didn't calculate them, so one may still be lower."]}, "run_times": {"this_property": ["The learned potential PET-MAD, relaxations and nudged elastic bands for a vacancy's hops (79 atoms, at least 3 paths, minima and saddles relaxed again with 319 atoms): 15 min on 16 vCPUs (AMD EPYC).", "The learned potential PET-MAD, finite-difference Hessian to precondition DFT's steps, 2 runs (79 atoms): 2.0 to 2.1 min each on 4 vCPUs (AMD EPYC).", "r²SCAN+rVV10 single point, 4 runs (79 atoms, 4 k-points, charged cell): 50 s to 2.4 min each on 16 vCPUs (AMD EPYC), summing to 6.0 min.", "Together these used 6.0 vCPU-hours."]}}